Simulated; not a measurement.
{"step": "SiH2I2* → SiH2I* + I*", "face": "δ-Ni₂Si(100)", "about": "Part of a network of reactions for the thermal atomic layer deposition of Ni2Si on itself. The slab was cut from the crystal at rev-vdW-DF2's lattice (a = 5.016, b = 3.715, c = 7.040 Å), and is 6.9 Å thick, with its lowest 44% of atoms held and Ni outermost. In rev-vdW-DF2 it had the lowest surface energy, by only 1 to 3%, of 57 endings of 9 low-index faces that aren't polar, each in its smallest cell, at chemical potentials midway between those of the film's equilibria with its two neighbouring solids. In rev-vdW-DF2's tests of this slab with Cl, CO and an adatom, a finer k-mesh than the energies' moved an energy of adsorption by up to 0.007 eV (0.5%), a wider cell (where the site was the same) by 0.009 eV (0.7%), and more held layers by 0.07 eV (5.0%), where the percentages are of those energies' mean size. The film is taken to be this form of the crystal, though it may grow in another, or be amorphous.", "method": "Plane-wave PAW DFT in our DFT code. rev-vdW-DF2 made the structures and vibrations, from starts that learned potentials proposed, and r²SCAN+rVV10, optB88-vdW and RPBE are single points on those structures. optB88-vdW is close kin to rev-vdW-DF2, so their agreement shows little, and RPBE has no dispersion, so it binds large fragments too weakly. A star marks what is adsorbed. Each fragment is alone in its cell on a clean face, where a film that grows is crowded and rough. Energies are electronic, with no zero-point energy unless they say so. The slab is Ni48Si24, with its lowest 32 atoms held, in a cell of 1.05 nm² by 22.5 Å, with a dipole correction. Its k-mesh is 2×2 shifted for structures and 3×3 for energies, which are extrapolated from a Gaussian smearing of 0.2 eV. Each energy had a search for lower electronic states. rev-vdW-DF2's also tested for a magnet, and the other methods have spin only where it found one. Wavenumbers are with the slab held still, so by the reduced mass the stretch of a bond to one of its atoms is too low, by up to about half where that atom is much the lighter. Reactants and products are each at their lowest found, and apart, from runs that aren't among those timed here. For a metal complex that any cycle doses, a whole silane, H2, O2, O3 and N2O, that is only among the forms in which it lands from the gas. Free molecules and solids were relaxed in rev-vdW-DF2 too, in cells and meshes of their own, and each method has one cutoff for them and the slab. Atoms count as bonded within 1.22 times the sum of their covalent radii plus 0.1 Å, and hollows of different stacking aren't told apart.", "search": "The learned potential PET-MAD began 18 scans and 40 guesses with the bonds half made, and refined the lowest, which it also tried at 24 other places. Another learned potential climbed from 32 copies of the lowest tops. DFT tried 4 of the lowest paths, and a lower one may exist. Moves between sites and conformers are taken to be faster than the step. One calculator jumped between all these structures, which is the likely cause of any warning on its trajectory's energy.", "known_errors": ["Against 15 barriers of small molecules on Ru, Rh, Ir and NiAl, derived from measurements (three are those of functionals that match molecular beams, one of them RPBE), the mean absolute error was 0.41 eV (46% of the mean size) in rev-vdW-DF2, 0.50 (55%) in r²SCAN+rVV10, 0.35 (39%) in optB88-vdW and 0.16 (18%) in RPBE. On average rev-vdW-DF2 put the 7 from the gas 0.56 eV (77%) too low, the 5 splittings on the surface 0.29 eV (31%) too low and the 3 recombinations 0.28 eV (22%) too high. In rev-vdW-DF2, 29 differences between them of over 0.2 eV (0.87 on average) were 58% off, and 86% had the right sign. So rev-vdW-DF2 missed our pass mark (0.2 eV and 25%, with differences under 50% off and 85% right in sign). RPBE met it. Trends between faces are barely tested. No measured case had a halogen, a precursor or a large ligand, or was on Mo or a silicide.", "A random 162 steps were searched again on PET-MAD alone, about three times as hard and from another seed. In rev-vdW-DF2 its top was over 0.1 eV lower (about 14% of a typical barrier) in 24, and that much higher in 11. Only 10 of the lower ones were converged saddles that lead to the products, and those were at most 0.5 eV lower.", "As a test of the program alone, VASP made r²SCAN+rVV10 single points on the same structures for 1099 steps of smaller fragments without spin. Its barriers differed from our DFT code's by a mean 0.004 eV (0.6% of their mean size), and by at most 0.03."], "outcome": "The top is a saddle that was converged on DFT's forces, with a negative curvature along its mode. DFT relaxations from its two sides gave the structures before and after it. Those could stop at 0.05 eV/Å, so either may be a shelf and no true minimum.", "top_above_the_reactants_eV": {"rev-vdW-DF2": 0.3, "r²SCAN+rVV10": 0.34, "optB88-vdW": 0.27, "RPBE": 0.26, "range": "0.08 eV, 27% of their mean size (0.07 eV without RPBE)"}, "top_above_the_free_molecule_eV": {"rev-vdW-DF2": -2.34, "r²SCAN+rVV10": -2.51, "optB88-vdW": -2.25, "RPBE": -1.08, "range": "1.43 eV, 70% of their mean size (0.26 eV without RPBE)", "signs": "agree"}, "rates": {"about": "By transition-state theory, at kT/h over the highest in free energy of the top and the two sides, with no tunnelling, diffusion or count of equivalent paths. Where two fragments meet, a constant is per site, and is to be multiplied by both coverages. The adsorbate's atoms vibrate harmonically on a rigid slab, with imaginary modes and those under 50 cm⁻¹ raised to that, which understates the entropy of what is loosely bound.", "°C": [200, 300, 400], "forward": {"rev-vdW-DF2_zero_point_change_to_the_top_eV": 0.0, "rev-vdW-DF2_prefactor_over_the_top_at_300_°C_per_s": "2.5e+12", "log10_rate_constant_per_s": {"rev-vdW-DF2": [9.2, 9.8, 10.2], "r²SCAN+rVV10": [8.8, 9.4, 9.9], "optB88-vdW": [9.6, 10.1, 10.4], "RPBE": [9.6, 10.1, 10.5], "range": [0.8, 0.7, 0.6], "range_without_RPBE": [0.8, 0.7, 0.5]}}, "backward": {"rev-vdW-DF2_zero_point_change_to_the_top_eV": -0.02, "rev-vdW-DF2_prefactor_over_the_top_at_300_°C_per_s": "1.9e+12", "log10_rate_constant_per_s": {"rev-vdW-DF2": [-1.3, 1.1, 2.7], "r²SCAN+rVV10": [-4.3, -1.4, 0.6], "optB88-vdW": [0.3, 2.4, 3.9], "RPBE": [-1.3, 1.1, 2.8], "range": [4.6, 3.8, 3.3], "range_without_RPBE": [4.6, 3.8, 3.3]}}, "from_the_gas": {"about": "Of an ideal gas that is trapped at every collision, and then either leaves or takes this step, on 15 sites a nm².", "collisions_per_site_and_s_at_10_Pa": [4800.0, 4400.0, 4000.0], "log10_chance_per_collision": {"rev-vdW-DF2": [0.0, 0.0, 0.0], "r²SCAN+rVV10": [0.0, 0.0, 0.0], "optB88-vdW": [0.0, 0.0, 0.0], "RPBE": [0.0, 0.0, 0.0], "range": [0.0, 0.0, 0.0], "range_without_RPBE": [0.0, 0.0, 0.0]}}}, "in_rev-vdW-DF2": {"apart": {"SiH2I2*": "I to 1 Ni; Si to 2 Ni; H to 1 Ni; I to 2 Ni", "I*": "I to 2 Ni", "SiH2I*": "Si to 3 Ni; H to 1 Ni; I to 1 Ni"}, "along_the_path": {"before": {"eV_against_the_top_on_the_structures_mesh": -0.28, "parting_Si2–I5_Å": 3.1, "bonded": "I to 1 Ni; Si to 2 Ni; H to 1 Ni; I to 2 Ni"}, "top": {"eV_against_the_top_on_the_structures_mesh": 0.0, "parting_Si2–I5_Å": 3.68, "bonded": "I to 1 Ni; Si to 2 Ni; H to 1 Ni; I to 1 Ni and 1 Si"}, "after": {"eV_against_the_top_on_the_structures_mesh": -0.3, "parting_Si2–I5_Å": 4.7, "bonded": "I to 2 Ni; Si to 2 Ni; H to 1 Ni; I to 1 Ni and 1 Si"}}, "at_the_top": {"bonds_to_the_slab_Å": {"I1–Ni(s)": [2.58], "Si2–Ni(s)": [2.26, 2.27], "H4–Ni(s)": [1.61], "I5–Ni(s)": [2.52], "I5–Si(s)": [3.03]}, "own_bonds_Å": {"I1–Si2": 2.64, "Si2–H3": 1.5, "Si2–H4": 1.68}, "bader_charge_e": -0.19, "bader_charges_e": {"I1": -0.3, "Si2": 1.46, "H3": -0.61, "H4": -0.47, "I5": -0.27}, "work_function_eV": {"clean": 4.95, "with_it": 4.83}, "d_band_centre_of_the_bonded_atoms_when_clean_eV": -1.48, "largest_move_of_a_slab_atom_Å": 0.4, "wavenumbers_cm-1": "42i 33 60 73 98 111 194 218 306 421 552 626 1140 1502 2100", "structure_Å": "I1 0.00 0.00 2.11; Si2 1.22 -2.30 1.68; H3 1.65 -2.60 3.09; H4 2.64 -1.54 1.21; I5 -2.36 -3.10 1.98; Ni(s) -0.42 0.49 -0.40; Ni(s) 2.31 -2.01 -0.29; Ni(s) 0.47 -3.75 0.12; Si(s) -3.72 -2.97 -0.73; Ni(s) -2.15 -1.45 0.08"}}, "doubts": ["Some of these results are doubtful; see the notes after them."], "notes_on_the_results": {"doubts": ["SiH2I* has a pose 0.11 eV lower in rev-vdW-DF2 that counts as broken, though its Si–I distance is only 3.35 Å, so its energy depends on where a bond is taken to end.", "On PET-MAD the molecule broke as it landed in 56 of 112 tries, so it probably also has a faster way to split than this one."]}, "run_times": ["a search for a fragment's poses with the learned potential PET-MAD (77 atoms): 854 s on 16 vCPUs (Intel Xeon).", "a search for a step's saddles with the learned potential PET-MAD (77 atoms): 779 s on 16 vCPUs (AMD EPYC).", "rev-vdW-DF2 search for a saddle and its ends in our DFT code, with the learned potential PET-MAD choosing the steps, 3 runs (77 atoms): 330 to 1,292 s each on 16 vCPUs (Intel Xeon).", "rev-vdW-DF2 relaxation of a slab in our DFT code (72 atoms): 23 s on 16 vCPUs (AMD EPYC).", "rev-vdW-DF2 single point on a slab in our DFT code, with a search for lower electronic states, 3 runs (72 to 77 atoms): 21 to 801 s each on 16 vCPUs (AMD EPYC, Intel Xeon).", "r²SCAN+rVV10 single point on a slab in our DFT code, with a search for lower electronic states, 2 runs (72 to 77 atoms): 89 to 195 s each on 16 vCPUs (AMD EPYC, Intel Xeon).", "optB88-vdW single point on a slab in our DFT code, with a search for lower electronic states, 2 runs (72 to 77 atoms): 32 to 47 s each on 16 vCPUs (AMD EPYC).", "RPBE single point on a slab in our DFT code, with a search for lower electronic states, 2 runs (72 to 77 atoms): 26 to 58 s each on 16 vCPUs (AMD EPYC, Intel Xeon).", "searches for saddles and their ends with a learned potential, and not DFT (77 atoms): 15 s on one shared H100.", "rev-vdW-DF2 force constants of an adsorbate by finite differences in our DFT code (77 atoms): 637 s on 16 vCPUs (Intel Xeon)."]}